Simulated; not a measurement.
{"property": "core-level binding energies and their shifts (XPS)", "surface": "α-cristobalite SiO₂(101) with 2.4 OSiMe₃ and 2.4 OH per nm²", "species": "MeSO3H (methanesulfonic acid), adsorbed whole. No atom of it is within bonding distance of the surface. It donates 1 hydrogen bond and accepts 1 hydrogen bond.", "structure_from": "r²SCAN+rVV10 in our DFT code relaxed it, after a search with a learned potential. It's the lowest structure found in which the adsorbate stays whole, and its reactions, which may lead lower, weren't searched for. In that functional it lies at -0.81 eV from the clean slab and the free adsorbate.", "series": ["Core levels after adsorption of MeSO3H on the metals, nitrides and oxides that meet in selective deposition, changing the surface"], "slab": "The slab was cut from the bulk crystal, with two sheets of tetrahedra. Its lowest layers are held at the bulk's places, and their cut bonds are capped with H. Its top was annealed with the learned potential PET-MAD-S 1.6, and r²SCAN+rVV10 then chose among several forms. SiMe₃ took the place of H in half of the silanols. Here its cell has 67 O, 36 Si, 52 H, 13 C and S in all, on 1.63 nm², which makes 0.61 of the added species per nm². The groups are crowded, and this is one of several ways to place them.", "definition": "A binding energy is the energy that takes one electron out of that atom's core shell, with the other electrons relaxed and the nuclei held, as in the main line of an X-ray photoelectron spectrum (XPS). It counts from the clean face's vacuum level, with the substrate's own lines held where they are on the clean face, as spectra are aligned in practice. A measured spectrum counts from the sample's Fermi level, and so lies several eV lower, so it's the distances between the lines here, the substrate's included, that compare with one. A shift is this line less the other, so that a positive one is a higher binding energy. Its initial-state part is the change in the depth of the shell's Kohn–Sham level without a hole, and its final-state part is the rest, which is negative where the hole is better screened. Satellites, multiplets and vibrations are left out.", "method": "Plane-wave PAW DFT in VASP 6.6.1, in r²SCAN, HSE06 and PBEsol, all on that one structure, with a cutoff of 450 eV, real-space projectors, Gaussian smearing of 0.05 eV, the Γ point, and the Coulomb kernel cut off across the vacuum. The PAW files are O, Si_GW, H, C and S_GW. Each energy is the difference of two self-consistent total energies, with and without the hole (ΔSCF). The hole is spherical and has no spin, and the rest of the core is frozen. The runs have no spin. The electron leaves the slab. Our own classical correction turns the thin slab, with a hole in every cell, into a thick solid with one hole. It treats the hole as a charge in a layered dielectric (after Komsa and Pasquarello, Phys. Rev. Lett. 110, 095505, 2013), whose permittivity is the slab's own answer to a field in r²SCAN. With a hole the bands' fillings are held, with few or no empty bands, so VASP's warnings of too few bands and of their order are expected. The energy is minimised until a step gains under 3 meV, or for at most 16 steps (twice, if those still gain over 30), in PBEsol from the ground state's orbitals, and then in each other functional from the last one's. That aims at the state which grows out of the ground state, though where the hole pulls an empty level down, electrons can drift into it. Charges are Bader's, from critic2, and count the hole's own. They're only a rough guide to a shift, since a hole makes its atom's basin swell, and the border between two atoms of one element moves easily. So a species' gain of Bader electrons overstates what the hole draws from the slab, most of all where its atom is bonded to the surface. A bond here is a distance within about 0.4 Å of the sum of two covalent radii.", "scale": "The calculation gives only differences, so each functional is made to match one measured line of each element, which no shift depends on: S 2p3/2 at 170.2 eV in H2S gas (as given by Jolly, 1980); O 1s at 539.9 eV in H2O gas (as given by Ozaki et al., 2016); C 1s at 290.84 eV in CH4 gas (as given by Wang and Chong, 2025); Si 2p3/2 at 107.1 eV in SiH4 gas (our estimate from the 107.3 eV that Ozaki et al., 2016 give for Si 2p, which we take for the doublet's centre).", "known_errors": "Our lab check was on OH, water and small molecules on oxides, half of them on TiO₂. r²SCAN missed 14 measured shifts between two lines of one element in one sample by 0.30 eV on average, or 11% of their mean size (HSE06 by 0.31 eV and PBEsol by 0.29 eV), and by 1.1 at most, and had the right sign in 14 of the 14 of 0.2 eV or more. It missed 4 distances between lines of unlike elements by 0.34 eV on average, or 0.16% (HSE06 by 0.26 eV and PBEsol by 0.53 eV), and by 0.5 at most. That met our own marks. It had no case like this one, with such a species on this sort of substrate, so these values' errors may be larger. On the molecules by which we chose the PAW files, r²SCAN's shifts differed on average from those of all-electron PySCF, whose whole core relaxes, by 0.29 eV for S (6%; 6 molecules; 0.05 eV in the final-state part alone), 0.03 eV for O (2%; 8 molecules; 0.05 eV in the final-state part alone), 0.05 eV for C (1%; 10 molecules; 0.03 eV in the final-state part alone) and 0.18 eV for Si (7%; 6 molecules; 0.11 eV in the final-state part alone). In tests on a few insulators and semiconductors, a line moved by 0.03 eV on average and 0.16 at most with the holes twice as far apart, at the same coverage (21 holes, in PBEsol); by 0.03 eV on average and 0.10 at most with a thicker slab (9 holes, in PBEsol); by 0.01 eV on average and 0.08 at most with a finer k-mesh (15 holes, in PBEsol); by 0.03 eV on average and 0.13 at most with a cutoff of 600 eV and exact projectors (9 holes, in r²SCAN). Between our thin slabs of one compound, the distance of the substrate's own lines from each other varies by up to about 0.4 eV (0.7 in SrTiO₃). No shift of a surface species from a free molecule was checked against measurements, and such a one also has the error of the face's vacuum level. The lines are for this coverage, and include the field of the species in the other cells. In three PBEsol tests outside metals, a quarter of the coverage moved a line by 0.14 to 0.37 eV, or 14 to 27% of the species' change to the vacuum level. A line also depends on its structure: bonds 0.02 Å shorter moved one molecule's Hf 4f by 0.22 eV.", "substrate": {"about": "Its own lines are of a hole on one atom near the clean slab's middle, which is only 7 Å under its outermost atoms, moved by their initial-state shifts to the mean of that element's atoms there.", "binding_energy_eV": {"Si 2p3/2": {"r²SCAN": 107.84, "HSE06": 107.87, "PBEsol": 107.58}, "O 1s": {"r²SCAN": 537.27, "HSE06": 537.23, "PBEsol": 537.22}}, "electronic_permittivity_in_the_slab's_middle_in_r²SCAN": 2.2, "change_of_the_vacuum_level_from_the_clean_face's_in_r²SCAN_eV": 0.08}, "lines": [{"line": "S 2p3/2", "atom": "S1", "which_is": "S in MeSO3H (which has no bond to the surface), bonded to 3 O and C", "atoms_like_it_with_itself": 1, "bond_lengths_ang": {"O": [1.43, 1.45, 1.56], "C": [1.76]}, "height_over_the_clean_face's_outermost_heavy_atom_ang": -0.7, "binding_energy_eV": {"r²SCAN": 173.72, "HSE06": 173.92, "PBEsol": 173.34}, "shifts": [{"from": "free MeSO3H's S bonded to 3 O and C", "eV": {"r²SCAN": -1.15, "HSE06": -1.16, "PBEsol": -1.21}, "initial-state_part_in_r²SCAN_eV": -0.15, "final-state_part_in_r²SCAN_eV": -1.0}], "in_r²SCAN": {"bader_charge_without_and_with_the_hole_e": [3.19, 2.36], "species'_gain_of_bader_electrons_with_the_hole": 0.09, "correction_for_the_hole's_images_already_included_eV": 2.23}}, {"line": "O 1s", "atom": "O2", "which_is": "O in MeSO3H (which has no bond to the surface), bonded to S", "atoms_like_it_with_itself": 2, "bond_lengths_ang": {"S": [1.43]}, "height_over_the_clean_face's_outermost_heavy_atom_ang": 0.4, "binding_energy_eV": {"r²SCAN": 537.24, "HSE06": 537.24, "PBEsol": 537.26}, "shifts": [{"from": "the substrate's own line", "eV": {"r²SCAN": -0.03, "HSE06": 0.01, "PBEsol": 0.03}, "initial-state_part_in_r²SCAN_eV": -0.12, "final-state_part_in_r²SCAN_eV": 0.09}, {"from": "free MeSO3H's O bonded to S", "eV": {"r²SCAN": -1.2, "HSE06": -1.21, "PBEsol": -1.26}, "initial-state_part_in_r²SCAN_eV": -0.27, "final-state_part_in_r²SCAN_eV": -0.93}], "in_r²SCAN": {"bader_charge_without_and_with_the_hole_e": [-1.33, -0.73], "species'_gain_of_bader_electrons_with_the_hole": 0.08, "range_of_the_like_atoms'_initial-state_shifts_from_this_one_eV": [0.0, 0.24], "correction_for_the_hole's_images_already_included_eV": 2.25}}, {"line": "C 1s", "atom": "C3", "which_is": "C in MeSO3H (which has no bond to the surface), bonded to 3 H and S", "atoms_like_it_with_itself": 1, "bond_lengths_ang": {"H": [1.09, 1.09, 1.09], "S": [1.76]}, "height_over_the_clean_face's_outermost_heavy_atom_ang": 0.1, "binding_energy_eV": {"r²SCAN": 290.9, "HSE06": 290.97, "PBEsol": 290.82}, "shifts": [{"from": "free MeSO3H's C bonded to 3 H and S", "eV": {"r²SCAN": -1.23, "HSE06": -1.24, "PBEsol": -1.28}, "initial-state_part_in_r²SCAN_eV": -0.32, "final-state_part_in_r²SCAN_eV": -0.91}], "in_r²SCAN": {"bader_charge_without_and_with_the_hole_e": [-0.22, -1.19], "species'_gain_of_bader_electrons_with_the_hole": 0.08, "correction_for_the_hole's_images_already_included_eV": 2.26}}, {"line": "O 1s", "atom": "O4", "which_is": "O in MeSO3H (which has no bond to the surface), bonded to H and S", "atoms_like_it_with_itself": 1, "bond_lengths_ang": {"H": [1.0], "S": [1.56]}, "hydrogen_bonds": ["donated to O, 1.68 Å from the H"], "height_over_the_clean_face's_outermost_heavy_atom_ang": -1.3, "binding_energy_eV": {"r²SCAN": 538.5, "HSE06": 538.51, "PBEsol": 538.41}, "shifts": [{"from": "the substrate's own line", "eV": {"r²SCAN": 1.23, "HSE06": 1.28, "PBEsol": 1.18}, "initial-state_part_in_r²SCAN_eV": 1.15, "final-state_part_in_r²SCAN_eV": 0.08}, {"from": "free MeSO3H's O bonded to H and S", "eV": {"r²SCAN": -1.8, "HSE06": -1.81, "PBEsol": -1.85}, "initial-state_part_in_r²SCAN_eV": -0.63, "final-state_part_in_r²SCAN_eV": -1.17}], "in_r²SCAN": {"bader_charge_without_and_with_the_hole_e": [-1.32, -0.79], "species'_gain_of_bader_electrons_with_the_hole": 0.11, "correction_for_the_hole's_images_already_included_eV": 2.19}}], "agreement_of_the_functionals": {"shifts_whose_sign_they_agree_on": 5, "shifts_whose_sign_they_disagree_on": 0, "other_shifts_within_0.1_eV_of_zero_in_one_or_more": 1, "their_mean_span": "0.06 eV, or 6% of the shifts' mean size"}, "clean_face's_top_atoms'_binding_energies_in_r²SCAN_eV": ["C bonded to 3 H and Si, 0.0 Å deep: 289.00", "O bonded to H and Si, 3.3 Å deep: 537.76", "O bonded to 2 Si, 2.7 Å deep: 536.72", "C bonded to 3 H and Si, 0.8 Å deep: 288.84", "C bonded to 3 H and Si, 1.9 Å deep: 288.60"], "structure": {"about": "In Å, with z along the outward normal. The atoms with lines are numbered, and the rest of the species and the slab's nearest atoms follow.", "cell_ang": [[12.857, 0.0, 0.0], [-2.052, 12.692, 0.0], [0.0, 0.0, 23.0]], "atoms": ["S1 0.00 0.00 0.00", "O2 0.98 -0.23 1.01", "C3 -1.57 0.26 0.77", "O4 0.30 1.40 -0.62", "O -0.15 -0.96 -1.07", "H -1.43 1.02 1.53", "H -1.88 -0.68 1.21", "H -2.28 0.58 0.01", "H -0.23 1.54 -1.46", "O -1.33 1.92 -2.68", "H 1.37 -1.25 -2.13", "H -1.62 2.84 -2.59", "H -3.95 -1.00 -0.16", "H -2.30 -2.96 1.42", "H 3.25 0.18 0.29", "H -1.14 -2.89 0.08", "H -2.94 -1.17 -1.60", "H 1.31 3.13 0.93", "O 2.18 -1.29 -2.66", "O 2.38 2.77 -2.01", "C -2.00 -3.43 0.48", "C -3.80 -1.58 -1.07", "H -0.95 3.83 0.30", "Si -1.41 1.26 -4.19", "H 2.84 2.28 1.12", "C 2.39 3.23 0.85", "O -0.64 -0.15 -4.10", "H 3.33 0.52 -1.43", "H 0.42 -4.30 -1.25", "C 3.94 0.36 -0.54", "O -1.63 -2.57 -3.70", "H -4.68 -1.45 -1.69", "Si 2.95 3.81 -0.82"]}, "run_times": ["the ground state of a slab in VASP, in PBEsol and then r²SCAN and then HSE06, with its answer to a field (169 atoms): 1,764 s on 16 vCPUs (Intel Xeon).", "a core hole of a slab in VASP, in PBEsol and then r²SCAN and then HSE06, 4 runs (169 atoms): 941 to 1,694 s each on 16 vCPUs (AMD EPYC)."]}